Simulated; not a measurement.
{"material": "amorphous Hf₀.₉Zr₀.₁O₂ on Si", "family": "amorphous insulators on silicon, germanium and other cubic channels", "design": {"channel": "Si", "host": "Hf", "guest": "Zr", "share": 0.1, "nitrogen": 0}, "what": "one periodic stack of amorphous Hf₀.₉Zr₀.₁O₂ and Si(001), with two interfaces", "formula": "Hf33Zr4O90Si88", "method": "A stack is periodic, with two abrupt interfaces on Si(001), and has no native oxide, interlayer, hydrogen or fixed charge. The insulator has just enough extra anions to take the electrons of the faces' cut bonds. The insulator was melted and quenched between the faces by the learned potential PET-MAD, with every mass set to 25 u, under restraints that keep the channel whole, its back bonds free of anions, the anions apart and the film unpolarised. Then r²SCAN relaxed it for up to about eight steps at one k-point, with the channel's inner planes held, and lined up the two sides by the potentials at their atoms. The insulator's edges are medians over 6 cells of the glass alone, which PET-MAD quenched and r²SCAN relaxed. They are from PBE0 with 1/ε∞ of exact exchange, in one snapshot of PET-MAD's zero-point and 300 K vibrations. The channel's edges are HSE06's at r²SCAN's lattice, with the valence edge raised as spin–orbit coupling raises r²SCAN's. The code is our DFT code, but for the channel's lattice and spin–orbit shift and the glass's ε∞, which are VASP's.", "check_against_measurements": {"summary": "This method failed its check, against internal photoemission from one group on 12 channels and photoemission from seven groups on silicon. Between channels, a change in the insulator's conduction edge over the channel's valence edge was 0.68 eV off (root mean square), where 0.5 was allowed and predicting no change gives 0.70. A change of insulator was 0.69 eV off for electrons, against 0.64, and 0.87 for holes, against 0.92. Without silica, both were about twice as far off as predicting no change. Against internal photoemission, the conduction edges of insulators other than silica lay 0.5 eV too low on silicon, on average, and 0.5 eV too high on germanium. Barriers for holes were 0.7 eV too high on average, and Al₂O₃'s and HfO₂'s on silicon 0.9 to 2.3 eV too high. Nine of the alloy channels weren't compared, SiGe among them. The channel's gap, which the barrier for electrons subtracts, is unchecked, as are the density, the permittivity and the bonds.", "properties": {}}, "caveats": ["The potential feels no long-range field, and it sets where the ions near the interface end up, and so the interface's dipole. Melting eight pairs again in r²SCAN moved their mean barriers by up to 0.7 eV, and the standard errors leave that out.", "A stack has a gap if r²SCAN gives it over 0.3 eV at its one k-point. The others are averaged in, and the mean is unsound if they are the majority.", "By our own rule, a cell is partly crystallised if its cations' strongest Bragg peak is over half a perfect crystal's. Glassy ones have 0.15 to 0.4 of it, and some lie between.", "The hybrid's gaps of these glasses can miss those of real films by about 2 eV either way. Silica's is 9.9 eV against a measured 8.9 (Afanas'ev and Stesmans, 2000)."], "against_photoemission": "This very pair wasn't compared. In the check's HfO₂ on Si, the insulator's conduction edge over the channel's valence edge is 0.65 eV below the median of 3 series of measurements (whose values span 0.1 eV), and the barrier for holes is 1.12 eV above the median of 6 series of measurements (whose values span 0.6 eV). In the check's Hf₀.₉Si₀.₁O₂ on Si, the insulator's conduction edge over the channel's valence edge is 0.25 eV below one group's measured value, and the barrier for holes is 0.63 eV above one group's measured value. This design may miss by another amount.", "this_stack": {"electron_barrier_ev": 1.528, "hole_barrier_ev": 3.48, "r2scan_gap_at_one_k_point_ev": 1.084}, "mean_of_all_stacks": {"electron_barrier_ev": 1.395, "hole_barrier_ev": 3.613, "percent_with_a_gap": 100.0}, "partly_crystallised": false, "strongest_bragg_peak_of_the_cations": 0.27, "mean_atom_of_the_channel_faces": {"bonds_to_insulator_anions": 2.062, "bonds_to_insulator_cations": 0.0, "bonds_along_the_face": 0.0, "share_with_under_four_bonds": 0.0}, "largest_force_left_ev_angstrom": 0.076, "quench_ps": 13.8, "structure_from_learned_potential": {"lattice_angstrom": [[10.88, 0.0, 0.0], [0.0, 10.88, 0.0], [0.0, 0.0, 30.395]], "sites_fractional": [["Si", 0.9849, 0.9922, 0.4427], ["Si", 0.2698, 0.2625, 0.4528], ["Si", 0.9769, 0.4775, 0.4477], ["Si", 0.2549, 0.7735, 0.452], ["Si", 0.4754, 0.9725, 0.4509], ["Si", 0.7802, 0.263, 0.4475], ["Si", 0.478, 0.4703, 0.4524], ["Si", 0.7689, 0.7952, 0.4554], ["Si", 0.1256, 0.3705, 0.4055], ["Si", 0.3763, 0.1235, 0.4064], ["Si", 0.1227, 0.8726, 0.4024], ["Si", 0.3706, 0.6226, 0.4093], ["Si", 0.6246, 0.3704, 0.4068], ["Si", 0.8769, 0.1285, 0.3978], ["Si", 0.6229, 0.8762, 0.4046], ["Si", 0.8692, 0.6334, 0.4093], ["Si", 0.0055, 0.2526, 0.3567], ["Si", 0.2502, 0.0018, 0.3593], ["Si", 0.996, 0.7464, 0.3594], ["Si", 0.249, 0.5007, 0.3606], ["Si", 0.5013, 0.2475, 0.3599], ["Si", 0.7459, 0.9995, 0.3577], ["Si", 0.4979, 0.7454, 0.3608], ["Si", 0.747, 0.5036, 0.3615], ["Si", 0.125, 0.125, 0.3132], ["Si", 0.375, 0.375, 0.3132], ["Si", 0.125, 0.625, 0.3132], ["Si", 0.375, 0.875, 0.3132], ["Si", 0.625, 0.125, 0.3132], ["Si", 0.875, 0.375, 0.3132], ["Si", 0.625, 0.625, 0.3132], ["Si", 0.875, 0.875, 0.3132], ["Si", 0.0, 0.0, 0.2685], ["Si", 0.25, 0.25, 0.2685], ["Si", 0.0, 0.5, 0.2685], ["Si", 0.25, 0.75, 0.2685], ["Si", 0.5, 0.0, 0.2685], ["Si", 0.75, 0.25, 0.2685], ["Si", 0.5, 0.5, 0.2685], ["Si", 0.75, 0.75, 0.2685], ["Si", 0.125, 0.375, 0.2237], ["Si", 0.375, 0.125, 0.2237], ["Si", 0.125, 0.875, 0.2237], ["Si", 0.375, 0.625, 0.2237], ["Si", 0.625, 0.375, 0.2237], ["Si", 0.875, 0.125, 0.2237], ["Si", 0.625, 0.875, 0.2237], ["Si", 0.875, 0.625, 0.2237], ["Si", 0.0, 0.25, 0.179], ["Si", 0.25, 0.0, 0.179], ["Si", 0.0, 0.75, 0.179], ["Si", 0.25, 0.5, 0.179], ["Si", 0.5, 0.25, 0.179], ["Si", 0.75, 0.0, 0.179], ["Si", 0.5, 0.75, 0.179], ["Si", 0.75, 0.5, 0.179], ["Si", 0.125, 0.125, 0.1342], ["Si", 0.375, 0.375, 0.1342], ["Si", 0.125, 0.625, 0.1342], ["Si", 0.375, 0.875, 0.1342], ["Si", 0.625, 0.125, 0.1342], ["Si", 0.875, 0.375, 0.1342], ["Si", 0.625, 0.625, 0.1342], ["Si", 0.875, 0.875, 0.1342], ["Si", 0.0044, 0.9977, 0.0911], ["Si", 0.2577, 0.2404, 0.0878], ["Si", 0.0066, 0.4928, 0.089], ["Si", 0.258, 0.7414, 0.088], ["Si", 0.5028, 0.9957, 0.0876], ["Si", 0.7508, 0.2489, 0.0896], ["Si", 0.4989, 0.5024, 0.0897], ["Si", 0.7497, 0.7446, 0.089], ["Si", 0.1335, 0.3659, 0.0441], ["Si", 0.3828, 0.1154, 0.039], ["Si", 0.1356, 0.876, 0.0477], ["Si", 0.3794, 0.6142, 0.0388], ["Si", 0.6258, 0.3792, 0.047], ["Si", 0.874, 0.1165, 0.0477], ["Si", 0.6207, 0.8637, 0.0426], ["Si", 0.8741, 0.6115, 0.0458], ["Si", 0.9978, 0.2413, 0.0046], ["Si", 0.2712, 0.9661, 0.9952], ["Si", 0.9899, 0.7607, 0.0116], ["Si", 0.284, 0.4525, 0.996], ["Si", 0.5066, 0.2602, 0.0002], ["Si", 0.7756, 0.9652, 0.0036], ["Si", 0.5069, 0.7371, 0.9927], ["Si", 0.7267, 0.5168, 0.9984], ["Hf", 0.7672, 0.7094, 0.8044], ["O", 0.0304, 0.4572, 0.7142], ["O", 0.2757, 0.0942, 0.7951], ["O", 0.0077, 0.9607, 0.564], ["O", 0.7927, 0.8035, 0.6206], ["O", 0.4376, 0.3984, 0.5944], ["O", 0.2373, 0.4454, 0.6624], ["O", 0.8929, 0.7911, 0.7526], ["O", 0.901, 0.8122, 0.8416], ["O", 0.8748, 0.0408, 0.7797], ["O", 0.6139, 0.2249, 0.9644], ["O", 0.1927, 0.755, 0.5014], ["Hf", 0.8124, 0.591, 0.6232], ["O", 0.9742, 0.9248, 0.6626], ["O", 0.5344, 0.8882, 0.6135], ["Hf", 0.0089, 0.7316, 0.9075], ["Zr", 0.5562, 0.7191, 0.6413], ["Hf", 0.7653, 0.2783, 0.9335], ["O", 0.288, 0.5803, 0.5449], ["Hf", 0.352, 0.8408, 0.9124], ["O", 0.328, 0.259, 0.6959], ["O", 0.3747, 0.8162, 0.6859], ["O", 0.633, 0.6017, 0.5965], ["O", 0.715, 0.0411, 0.8567], ["O", 0.7914, 0.0159, 0.7029], ["Hf", 0.8052, 0.8235, 0.6859], ["O", 0.0933, 0.5778, 0.7919], ["Hf", 0.6838, 0.0423, 0.7582], ["O", 0.2712, 0.9652, 0.5577], ["O", 0.3923, 0.3466, 0.9782], ["O", 0.7074, 0.778, 0.5035], ["O", 0.0341, 0.2162, 0.668], ["Hf", 0.0032, 0.9092, 0.7971], ["Hf", 0.2995, 0.7866, 0.5563], ["O", 0.6063, 0.8484, 0.6969], ["O", 0.9639, 0.1961, 0.5604], ["Hf", 0.0056, 0.6254, 0.7309], ["O", 0.9363, 0.6555, 0.5769], ["O", 0.6039, 0.6203, 0.7853], ["O", 0.4599, 0.6025, 0.6932], ["Hf", 0.9717, 0.0713, 0.7063], ["O", 0.4891, 0.3143, 0.7956], ["O", 0.5361, 0.9956, 0.4992], ["O", 0.5026, 0.7356, 0.9365], ["Hf", 0.5127, 0.8852, 0.8308], ["O", 0.1531, 0.737, 0.5977], ["O", 0.0544, 0.7012, 0.9683], ["Hf", 0.0028, 0.3095, 0.609], ["O", 0.4344, 0.1268, 0.6295], ["O", 0.0793, 0.1588, 0.9707], ["O", 0.2276, 0.9846, 0.9423], ["Hf", 0.1473, 0.2118, 0.8094], ["O", 0.8888, 0.8674, 0.0009], ["Hf", 0.9519, 0.4995, 0.8275], ["O", 0.8749, 0.3738, 0.4619], ["O", 0.2313, 0.2012, 0.4992], ["Hf", 0.3051, 0.3593, 0.9003], ["O", 0.3626, 0.876, 0.4619], ["Hf", 0.1012, 0.5868, 0.5483], ["Zr", 0.6065, 0.8857, 0.5445], ["Hf", 0.4695, 0.991, 0.6692], ["O", 0.7981, 0.5808, 0.8553], ["O", 0.8629, 0.5692, 0.7746], ["O", 0.3727, 0.8544, 0.9837], ["O", 0.3703, 0.3696, 0.464], ["Hf", 0.8557, 0.1684, 0.8341], ["O", 0.9737, 0.3164, 0.8271], ["Hf", 0.1529, 0.096, 0.5445], ["O", 0.0324, 0.0619, 0.4875], ["O", 0.7245, 0.2875, 0.869], ["O", 0.657, 0.788, 0.864], ["O", 0.3946, 0.7514, 0.8537], ["Hf", 0.3399, 0.2795, 0.6274], ["O", 0.4549, 0.2692, 0.8856], ["Hf", 0.5723, 0.2025, 0.8415], ["O", 0.0862, 0.9581, 0.7385], ["O", 0.0536, 0.1973, 0.7507], ["O", 0.3878, 0.6681, 0.6133], ["O", 0.6324, 0.63, 0.9839], ["O", 0.1876, 0.7723, 0.889], ["O", 0.3616, 0.6125, 0.7815], ["O", 0.5325, 0.5108, 0.4996], ["O", 0.3252, 0.0283, 0.7126], ["Hf", 0.2537, 0.8711, 0.737], ["O", 0.5515, 0.5266, 0.872], ["Hf", 0.2265, 0.658, 0.8316], ["O", 0.1732, 0.7062, 0.7118], ["O", 0.3051, 0.483, 0.8528], ["Hf", 0.1511, 0.3266, 0.712], ["O", 0.5493, 0.1035, 0.7168], ["O", 0.0374, 0.5303, 0.4921], ["O", 0.0568, 0.5809, 0.8734], ["Hf", 0.0743, 0.0844, 0.9113], ["O", 0.7072, 0.6519, 0.679], ["O", 0.0951, 0.4444, 0.585], ["Zr", 0.2885, 0.62, 0.6664], ["O", 0.1902, 0.2116, 0.5962], ["O", 0.7419, 0.9962, 0.563], ["Hf", 0.6636, 0.6289, 0.9074], ["Hf", 0.983, 0.8265, 0.6055], ["O", 0.2353, 0.476, 0.9464], ["O", 0.7379, 0.9932, 0.9525], ["Hf", 0.3906, 0.1746, 0.7518], ["Hf", 0.8669, 0.0695, 0.5276], ["O", 0.8715, 0.9092, 0.4675], ["O", 0.7146, 0.2023, 0.7907], ["O", 0.977, 0.9239, 0.9121], ["O", 0.7616, 0.1787, 0.4911], ["O", 0.6583, 0.8606, 0.7815], ["O", 0.8936, 0.3189, 0.9783], ["O", 0.7373, 0.4681, 0.945], ["O", 0.1666, 0.815, 0.7982], ["O", 0.0373, 0.0638, 0.839], ["O", 0.5191, 0.0626, 0.8006], ["O", 0.9018, 0.1643, 0.9035], ["Hf", 0.4667, 0.5481, 0.5585], ["Hf", 0.5108, 0.7228, 0.7407], ["O", 0.4732, 0.7481, 0.5416], ["O", 0.2453, 0.3255, 0.7711], ["O", 0.1814, 0.2328, 0.8808], ["O", 0.4477, 0.9701, 0.884], ["O", 0.8613, 0.4168, 0.6241], ["Zr", 0.4716, 0.4967, 0.8147], ["Hf", 0.7892, 0.9108, 0.8971], ["O", 0.4131, 0.8491, 0.7733], ["O", 0.8193, 0.7369, 0.9236], ["O", 0.9372, 0.677, 0.6703]]}, "structure_after_r2scan": {"lattice_angstrom": [[10.88, 0.0, 0.0], [0.0, 10.88, 0.0], [0.0, 0.0, 30.395]], "sites_fractional": [["Si", 0.9849, 0.9939, 0.4413], ["Si", 0.2691, 0.2644, 0.4506], ["Si", 0.9773, 0.4812, 0.445], ["Si", 0.2556, 0.7766, 0.4511], ["Si", 0.476, 0.9753, 0.448], ["Si", 0.7822, 0.2659, 0.4457], ["Si", 0.4767, 0.4724, 0.4504], ["Si", 0.7682, 0.797, 0.4529], ["Si", 0.1253, 0.3721, 0.4045], ["Si", 0.3756, 0.1259, 0.4051], ["Si", 0.1224, 0.8736, 0.4019], ["Si", 0.3699, 0.6246, 0.4088], ["Si", 0.6244, 0.3717, 0.4063], ["Si", 0.8773, 0.1304, 0.397], ["Si", 0.6229, 0.8776, 0.4031], ["Si", 0.8678, 0.6357, 0.4081], ["Si", 0.0061, 0.2534, 0.3559], ["Si", 0.2505, 0.0019, 0.3586], ["Si", 0.996, 0.7471, 0.3586], ["Si", 0.2497, 0.5012, 0.3598], ["Si", 0.5017, 0.2488, 0.359], ["Si", 0.7471, 0.0005, 0.3569], ["Si", 0.4976, 0.7458, 0.36], ["Si", 0.7471, 0.5033, 0.3607], ["Si", 0.125, 0.125, 0.3132], ["Si", 0.375, 0.375, 0.3132], ["Si", 0.125, 0.625, 0.3132], ["Si", 0.375, 0.875, 0.3132], ["Si", 0.625, 0.125, 0.3132], ["Si", 0.875, 0.375, 0.3132], ["Si", 0.625, 0.625, 0.3132], ["Si", 0.875, 0.875, 0.3132], ["Si", 0.0, 0.0, 0.2685], ["Si", 0.25, 0.25, 0.2685], ["Si", 0.0, 0.5, 0.2685], ["Si", 0.25, 0.75, 0.2685], ["Si", 0.5, 0.0, 0.2685], ["Si", 0.75, 0.25, 0.2685], ["Si", 0.5, 0.5, 0.2685], ["Si", 0.75, 0.75, 0.2685], ["Si", 0.125, 0.375, 0.2237], ["Si", 0.375, 0.125, 0.2237], ["Si", 0.125, 0.875, 0.2237], ["Si", 0.375, 0.625, 0.2237], ["Si", 0.625, 0.375, 0.2237], ["Si", 0.875, 0.125, 0.2237], ["Si", 0.625, 0.875, 0.2237], ["Si", 0.875, 0.625, 0.2237], ["Si", 0.0, 0.25, 0.179], ["Si", 0.25, 0.0, 0.179], ["Si", 0.0, 0.75, 0.179], ["Si", 0.25, 0.5, 0.179], ["Si", 0.5, 0.25, 0.179], ["Si", 0.75, 0.0, 0.179], ["Si", 0.5, 0.75, 0.179], ["Si", 0.75, 0.5, 0.179], ["Si", 0.125, 0.125, 0.1342], ["Si", 0.375, 0.375, 0.1342], ["Si", 0.125, 0.625, 0.1342], ["Si", 0.375, 0.875, 0.1342], ["Si", 0.625, 0.125, 0.1342], ["Si", 0.875, 0.375, 0.1342], ["Si", 0.625, 0.625, 0.1342], ["Si", 0.875, 0.875, 0.1342], ["Si", 0.0019, 0.0004, 0.091], ["Si", 0.2546, 0.2445, 0.0876], ["Si", 0.0032, 0.4971, 0.0888], ["Si", 0.2556, 0.745, 0.0877], ["Si", 0.5004, 0.9991, 0.0871], ["Si", 0.7485, 0.2517, 0.0892], ["Si", 0.4974, 0.5048, 0.0892], ["Si", 0.747, 0.7476, 0.0886], ["Si", 0.131, 0.3725, 0.0438], ["Si", 0.3803, 0.1226, 0.0382], ["Si", 0.1329, 0.8802, 0.047], ["Si", 0.3788, 0.621, 0.0381], ["Si", 0.6242, 0.3834, 0.0454], ["Si", 0.8734, 0.1216, 0.047], ["Si", 0.6208, 0.8705, 0.0415], ["Si", 0.8719, 0.6169, 0.0446], ["Si", 0.9941, 0.2499, 0.0043], ["Si", 0.2683, 0.9744, 0.9952], ["Si", 0.9866, 0.7675, 0.0104], ["Si", 0.2789, 0.463, 0.9959], ["Si", 0.5004, 0.2696, 0.9982], ["Si", 0.776, 0.9729, 0.0023], ["Si", 0.5046, 0.7465, 0.9916], ["Si", 0.7232, 0.5244, 0.997], ["Hf", 0.7629, 0.7249, 0.8038], ["O", 0.0247, 0.4755, 0.712], ["O", 0.2737, 0.1138, 0.7932], ["O", 0.0107, 0.9647, 0.564], ["O", 0.797, 0.8165, 0.6189], ["O", 0.4379, 0.4068, 0.5925], ["O", 0.2281, 0.4652, 0.6586], ["O", 0.8896, 0.808, 0.75], ["O", 0.8959, 0.8315, 0.8388], ["O", 0.873, 0.0608, 0.7758], ["O", 0.6011, 0.2356, 0.9597], ["O", 0.1943, 0.7612, 0.5011], ["Hf", 0.8131, 0.6043, 0.6208], ["O", 0.9708, 0.9419, 0.6623], ["O", 0.5307, 0.895, 0.6107], ["Hf", 0.0087, 0.7497, 0.9071], ["Zr", 0.5539, 0.7284, 0.6408], ["Hf", 0.7602, 0.288, 0.9333], ["O", 0.2886, 0.588, 0.5441], ["Hf", 0.3516, 0.8593, 0.9116], ["O", 0.3236, 0.2787, 0.6939], ["O", 0.3536, 0.8414, 0.6781], ["O", 0.6346, 0.6155, 0.594], ["O", 0.7146, 0.054, 0.8534], ["O", 0.7834, 0.0287, 0.7008], ["Hf", 0.8017, 0.8384, 0.6844], ["O", 0.0932, 0.5922, 0.7899], ["Hf", 0.6795, 0.0569, 0.757], ["O", 0.2714, 0.9717, 0.5566], ["O", 0.3861, 0.357, 0.9757], ["O", 0.7064, 0.7799, 0.5011], ["O", 0.0306, 0.2327, 0.6669], ["Hf", 0.0002, 0.9274, 0.7951], ["Hf", 0.3028, 0.793, 0.5567], ["O", 0.5966, 0.8549, 0.6949], ["O", 0.9615, 0.2008, 0.5599], ["Hf", 0.0039, 0.6431, 0.73], ["O", 0.9432, 0.6681, 0.5755], ["O", 0.6027, 0.6293, 0.7841], ["O", 0.4477, 0.6271, 0.6902], ["Hf", 0.9645, 0.0896, 0.7058], ["O", 0.4889, 0.3281, 0.793], ["O", 0.537, 0.0008, 0.4964], ["O", 0.502, 0.7504, 0.9352], ["Hf", 0.5092, 0.9007, 0.8291], ["O", 0.1615, 0.7413, 0.603], ["O", 0.0518, 0.7097, 0.9667], ["Hf", 0.0027, 0.3188, 0.6063], ["O", 0.4299, 0.1385, 0.6279], ["O", 0.0757, 0.1733, 0.9685], ["O", 0.2265, 0.9979, 0.942], ["Hf", 0.1455, 0.2312, 0.8076], ["O", 0.8884, 0.8746, 0.9965], ["Hf", 0.9505, 0.5178, 0.826], ["O", 0.8758, 0.3777, 0.46], ["O", 0.2299, 0.2028, 0.4971], ["Hf", 0.299, 0.3761, 0.9009], ["O", 0.3627, 0.8801, 0.4591], ["Hf", 0.1016, 0.5945, 0.5447], ["Zr", 0.6059, 0.8901, 0.5415], ["Hf", 0.4644, 0.0013, 0.6671], ["O", 0.797, 0.5969, 0.8541], ["O", 0.8618, 0.5875, 0.7736], ["O", 0.3697, 0.8633, 0.9821], ["O", 0.3692, 0.3719, 0.462], ["Hf", 0.8528, 0.1865, 0.8325], ["O", 0.9699, 0.3346, 0.8251], ["Hf", 0.1527, 0.1016, 0.5438], ["O", 0.0318, 0.0623, 0.4866], ["O", 0.7201, 0.2996, 0.8682], ["O", 0.6532, 0.8033, 0.8626], ["O", 0.3915, 0.7703, 0.8519], ["Hf", 0.3373, 0.2916, 0.6258], ["O", 0.449, 0.296, 0.8804], ["Hf", 0.569, 0.2158, 0.8401], ["O", 0.0833, 0.9781, 0.7365], ["O", 0.0516, 0.2158, 0.7493], ["O", 0.3925, 0.6772, 0.6098], ["O", 0.63, 0.6385, 0.9813], ["O", 0.1869, 0.7918, 0.8876], ["O", 0.363, 0.6267, 0.7812], ["O", 0.5313, 0.5136, 0.4978], ["O", 0.3231, 0.0475, 0.711], ["Hf", 0.2492, 0.8899, 0.7339], ["O", 0.5517, 0.5443, 0.8711], ["Hf", 0.2226, 0.6764, 0.8311], ["O", 0.1704, 0.7217, 0.7105], ["O", 0.3002, 0.5026, 0.8534], ["Hf", 0.1463, 0.3456, 0.7105], ["O", 0.5464, 0.1161, 0.715], ["O", 0.0395, 0.5388, 0.4886], ["O", 0.0565, 0.6035, 0.8705], ["Hf", 0.0721, 0.1017, 0.9097], ["O", 0.7101, 0.6628, 0.6763], ["O", 0.0942, 0.4462, 0.5774], ["Zr", 0.2708, 0.6436, 0.6594], ["O", 0.189, 0.2203, 0.5949], ["O", 0.7409, 0.999, 0.5605], ["Hf", 0.6625, 0.6439, 0.9075], ["Hf", 0.9873, 0.8351, 0.6075], ["O", 0.2279, 0.4913, 0.9466], ["O", 0.7374, 0.0084, 0.9514], ["Hf", 0.3892, 0.1917, 0.7496], ["Hf", 0.8679, 0.073, 0.5267], ["O", 0.8712, 0.9099, 0.4647], ["O", 0.7098, 0.2178, 0.7893], ["O", 0.9757, 0.9402, 0.9092], ["O", 0.7653, 0.1816, 0.4894], ["O", 0.6545, 0.8746, 0.7801], ["O", 0.8878, 0.3261, 0.978], ["O", 0.7372, 0.4784, 0.9433], ["O", 0.1612, 0.8307, 0.7957], ["O", 0.0329, 0.0818, 0.8364], ["O", 0.5154, 0.0769, 0.7987], ["O", 0.8993, 0.1792, 0.9016], ["Hf", 0.4686, 0.5559, 0.5567], ["Hf", 0.501, 0.726, 0.7419], ["O", 0.4705, 0.7547, 0.5368], ["O", 0.2404, 0.3463, 0.7697], ["O", 0.1784, 0.2492, 0.8793], ["O", 0.4483, 0.988, 0.8824], ["O", 0.8634, 0.4311, 0.6203], ["Zr", 0.467, 0.506, 0.816], ["Hf", 0.7873, 0.9266, 0.8955], ["O", 0.4086, 0.864, 0.7698], ["O", 0.8181, 0.7528, 0.9211], ["O", 0.9399, 0.6939, 0.6681]]}, "definitions": "The barrier for holes is the channel's valence edge less the insulator's, and that for electrons is the insulator's conduction edge less the channel's. By our own rule, the glass's valence edge passes over one filled level for every 20 anions, which in oxides usually puts it 0.2 to 0.7 eV under the highest, and with nitrogen can put it further. Its conduction edge passes over up to as many empty levels that are spread over fewer than ten atoms.", "run_times": ["r²SCAN and HSE06 on the channel's crystal in our DFT code (8 atoms): 26 s on 16 vCPUs (Intel Xeon).", "melt, quench and vibrations of the glass with PET-MAD, 6 runs (99 atoms): 1,699 to 2,197 s each on 4 vCPUs (AMD EPYC).", "r²SCAN relaxation of the glass in our DFT code, 6 runs (99 atoms): 256 to 1,039 s each on 16 vCPUs (AMD EPYC, Intel Xeon).", "levels of the glass in our DFT code, once with HSE06 and twice with dielectric-dependent PBE0, 6 runs (99 atoms): 452 to 1,726 s each on 16 vCPUs (AMD EPYC, Intel Xeon).", "melt and quench of the insulator on the channel with PET-MAD, 10 runs (215 atoms): 509 to 4,588 s each on 16 vCPUs (AMD EPYC, Intel Xeon).", "r²SCAN relaxation of the stack in our DFT code, 10 runs (215 atoms): 148 to 418 s each on 16 vCPUs (AMD EPYC, Intel Xeon)."]}